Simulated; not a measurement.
{"formula": "Ba12Pd5Pt", "space_group": "C2/m", "property": "plasma frequency and Fermi velocity", "method": {"name": "r²SCAN+rVV10", "program": "The DFT code and BoltzTraP2 26.3.1", "known_error": "In our tests on 28 metals, its plasma frequencies missed the measured ones by 13% in the median and were mostly too high, most of all in the magnets Fe and FeSn, at 1.7 and 2.6 times the measured."}, "notes": ["BoltzTraP2 interpolated the bands from 621 irreducible k-points. The sums over the Fermi surface are at 300 K, without spin–orbit coupling. The plasma frequency is Drude's, unscreened. All electrons are taken to have one mean free path λ, which isn't calculated. Correlations that make electrons heavier are left out."], "values": {"plasma_frequency_eV": 2.16, "rms_fermi_velocity_1e5_m_per_s": 4.29, "resistivity_times_mean_free_path_1e-16_ohm_m2": 46.4, "lowest_plasma_frequency_eV": 2.13, "highest_plasma_frequency_eV": 2.2, "resistivity_times_mean_free_path_along_best_axis_1e-16_ohm_m2": 42.6, "resistivity_times_mean_free_path_along_worst_axis_1e-16_ohm_m2": 48.8}, "structure": {"cell": {"a": 7.912, "b": 13.692, "c": 15.111, "beta": 100.13}, "sites": [["Ba", "4i", 0.132, 0, 0.3856], ["Ba", "4i", 0.2945, 0, 0.8846], ["Ba", "8j", 0.1266, 0.3351, 0.3857], ["Ba", "8j", 0.2055, 0.1667, 0.1154], ["Pd", "2a", 0, 0, 0], ["Pd", "4g", 0, 0.3333, 0], ["Pd", "4h", 0, 0.1667, 0.5], ["Pt", "2d", 0, 0.5, 0.5]], "relaxed_in": "r²SCAN+rVV10", "starting_structure": "a calculated one from the Alexandria database"}, "ground_state": {"method": "r²SCAN+rVV10", "program": "dft", "energy_above_hull_meV_per_atom": 2, "magnetic_order": "none"}, "notes_on_the_results": {"notes": ["The plasma frequency is 2.20 eV at 5° from c, 2.14 at 5° from the normal to the bc plane and 2.13 along b, with a root mean square of 2.16. On their own k-mesh, these sums have 0.43 states per eV and atom at the Fermi level.", "The resistivity times λ is 42.6 × 10⁻¹⁶ Ω m² at 4° from the normal to the ab plane, 48.3 at 4° from a and 48.8 along b, with a harmonic mean of 46.4."]}, "run_times": {"this_property": ["r²SCAN+rVV10 single point with band energies, 7 runs (18 atoms, 60 k-points): from 27 s (bands at 34 k-points) to 2.9 min (bands at 320 k-points) on 16 vCPUs, summing to 11 min.", "BoltzTraP2, band interpolation and Boltzmann transport, 4 runs (18 atoms): from 2 s (9 bands, 34 irreducible k-points) to 4 s (10 bands, 621 irreducible k-points) on 4 vCPUs (AMD EPYC), summing to 12 s.", "Together these used 3.0 vCPU-hours."]}}